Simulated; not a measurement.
{"material": "Fm-3m LaSe(100) on P-6m2 WN(10-10)", "family": "joints between two conductors", "design": {"substrate": "WN", "film": "LaSe", "fit": 1}, "method": "One abrupt interface between two stoichiometric slabs in vacuum, at 0 K, with the film strained to the substrate. Indices are on the axes of each space group's standard setting. Each crystal was relaxed beforehand in r²SCAN+rVV10 in VASP. The learned potential PET-MAD ranked its faces and endings, and with D3 chose the arrangement, and but for magnetic metals and some other magnets set the film's thinning and inner displacements and each slab's far face, which DFT holds as they are. r²SCAN+rVV10 in our DFT code (PAW, 480 eV, dipole correction) relaxed up to 6 Å on each side of the interface, and the same atoms of each slab alone, for up to three pairs of endings. The values are those of the pair with the highest work of separation less the cost of its two cuts, which is the potential's less what the bare slabs gain in DFT.", "check_against_measurements": {"summary": "The works were compared with published values for 30 pairs. The 6 pairs of solid elements, whose values rest on estimated surface energies, were 0.27 J/m² off (root mean square), but the 24 of a metal on a carbide, nitride or boride, mostly measured as liquid drops and then raised by 28% (the median by which the solid metals' calculated surface energies exceed their liquids' measured surface tensions), were 1.3 J/m² too high on average, and their differences hardly beat predicting none (1.15 against 1.26 J/m²). The work functions of 41 faces, nearly all of elements, were 0.31 eV off, and 0.11 eV too low on average. Works between other compounds, and the distance, are unchecked. About a fifth of the library was added after this comparison: most of its magnets, ordered alloys and semimetals, every crystal of over 24 atoms, and those with Pr, Nd or a noble gas.", "properties": {"work of separation": {"bar": "missed, with an error in a change of 1.18 J/m², against a bar of 0.45 and 1.44 for predicting no change", "least_change_taken_as_resolved": "1.45 J/m²"}, "contact potential": {"bar": "missed, with an error in a change of 0.41 eV, against a bar of 0.30 and 0.82 for predicting no change", "least_change_taken_as_resolved": "0.45 eV"}}}, "warnings": ["Nothing tests whether the two crystals would react, or whether this interface could be grown. Other faces, endings or oxygen contents can give very different values."], "substrate": {"formula": "WN", "space_group": "P-6m2", "lattice_lengths_A": [2.845, 2.845, 2.888], "face": "(10-10)", "cells_in_the_ending": 1, "outer_planes_before_relaxing": "N, W at 0.8 Å, N at 2.5 Å", "bare_work_function_eV": 5.09}, "film": {"formula": "LaSe", "space_group": "Fm-3m", "lattice_lengths_A": [6.083, 6.083, 6.083], "face": "(100)", "cells_in_the_ending": 1, "outer_planes_before_relaxing": "LaSe, LaSe at 3.0 Å", "note": "The lattice lengths are the unstrained crystal's, and the bare levels the strained film's.", "bare_work_function_eV": 2.36}, "fit": "4 cells of LaSe(100) on 9 of WN(10-10), with [01-1] along [1-210], in 73.9 Å² and 122 atoms; the film is strained by +0.7% and −0.8% in the plane and +0.2% along its normal", "values": {"work_of_separation_J_per_m2": 2.13, "shortest_distance_across_A": 2.39, "contact_potential_eV": -2.74}, "standard_errors": {}, "definitions": {"work_of_separation_J_per_m2": "The energy to part the interface into two relaxed slabs, with the film still strained.", "shortest_distance_across_A": "The shortest distance between an atom of the substrate and one of the film.", "contact_potential_eV": "The film's work function less the substrate's, on the bare faces that join."}, "search": ["the learned potential PET-MAD, with D3's dispersion, relaxed 32 placings, and has a work of separation of 1.91 J/m² for this one", "WN ends, before relaxing and in one cell of its face, in N, W at 0.8 Å, N at 2.5 Å", "LaSe ends, before relaxing and in one cell of its face, in LaSe, LaSe at 3.0 Å"], "other_endings": [], "bonding": "shortest distance across 2.39 Å (La–N, the film's atom first); contacts within 1.17 times their covalent radii and 0.7 Å of both atoms' shortest: La–N 10.8 per nm² at 2.39–3.01 Å, La–W 2.7 per nm² at 3.06–3.09 Å", "structure": {"cell_A": [[8.535, 0.0, 0.0], [0.0, 8.663, 0.0], [0.0, 0.0, 35.84]], "symbols": "W N W N W N W N W N W N W N W N W N W N W N W N W N W N W N W N W N W N W N W N W N W N W N W N W N W N W N W N W N W N W N W N W N W N W N W N W N W N W N W N W N W N W N W N W N La Se La Se La Se La Se La Se La Se La Se La Se La Se La Se La Se La Se La Se La Se La Se La Se", "substrate_atoms": 90, "positions_from_the_learned_potential_A": [[0.0, 8.66, 6.61], [1.42, 1.44, 7.32], [1.42, 8.66, 8.98], [2.84, 1.45, 9.82], [0.0, 0.0, 11.46], [1.42, 1.44, 12.28], [1.41, 8.66, 13.89], [2.84, 1.44, 14.63], [0.02, 0.01, 16.36], [1.45, 1.43, 17.04], [0.0, 2.89, 6.61], [1.42, 4.33, 7.32], [1.42, 2.89, 8.98], [2.84, 4.33, 9.82], [0.0, 2.89, 11.46], [1.42, 4.33, 12.28], [1.41, 2.89, 13.9], [2.84, 4.33, 14.7], [0.02, 2.86, 16.36], [1.45, 4.29, 17.15], [0.0, 5.77, 6.61], [1.42, 7.22, 7.32], [1.42, 5.77, 8.98], [2.84, 7.22, 9.82], [0.0, 5.78, 11.46], [1.42, 7.22, 12.28], [1.41, 5.77, 13.94], [2.84, 7.22, 14.69], [0.01, 5.77, 16.37], [1.46, 7.25, 17.13], [2.85, 8.66, 6.61], [4.27, 1.44, 7.32], [4.27, 8.66, 8.98], [5.69, 1.45, 9.82], [2.84, 0.0, 11.46], [4.27, 1.44, 12.28], [4.27, 8.66, 13.89], [5.7, 1.44, 14.7], [2.85, 0.01, 16.28], [4.25, 1.43, 17.04], [2.85, 2.89, 6.61], [4.27, 4.33, 7.32], [4.27, 2.89, 8.98], [5.69, 4.33, 9.82], [2.84, 2.89, 11.46], [4.27, 4.33, 12.28], [4.27, 2.89, 13.9], [5.68, 4.33, 14.74], [2.85, 2.87, 16.3], [4.24, 4.29, 17.15], [2.85, 5.77, 6.61], [4.27, 7.22, 7.32], [4.27, 5.77, 8.98], [5.69, 7.22, 9.82], [2.84, 5.78, 11.46], [4.27, 7.22, 12.28], [4.27, 5.77, 13.94], [5.68, 7.22, 14.73], [2.85, 5.77, 16.39], [4.24, 7.25, 17.14], [5.69, 8.66, 6.61], [7.11, 1.44, 7.32], [7.11, 8.66, 8.98], [8.53, 1.45, 9.82], [5.69, 0.0, 11.46], [7.11, 1.44, 12.28], [7.11, 8.66, 13.92], [8.52, 1.44, 14.7], [5.67, 0.01, 16.36], [7.11, 1.43, 17.22], [5.69, 2.89, 6.61], [7.11, 4.33, 7.32], [7.11, 2.89, 8.98], [8.53, 4.33, 9.82], [5.69, 2.89, 11.46], [7.11, 4.33, 12.28], [7.11, 2.89, 13.93], [0.0, 4.33, 14.74], [5.67, 2.87, 16.36], [7.11, 4.32, 17.11], [5.69, 5.77, 6.61], [7.11, 7.22, 7.32], [7.11, 5.77, 8.98], [8.53, 7.22, 9.82], [5.69, 5.78, 11.46], [7.11, 7.22, 12.28], [7.11, 5.77, 13.96], [0.0, 7.23, 14.73], [5.68, 5.77, 16.37], [7.11, 7.22, 17.12], [0.68, 1.5, 28.93], [7.09, 3.66, 29.23], [7.09, 3.66, 26.08], [0.68, 1.49, 26.03], [0.7, 1.49, 23.05], [7.09, 3.65, 22.93], [7.08, 3.53, 19.37], [0.72, 1.49, 20.13], [4.95, 1.5, 28.93], [2.82, 3.66, 29.23], [2.82, 3.66, 26.08], [4.95, 1.49, 26.03], [4.94, 1.49, 23.04], [2.82, 3.67, 22.94], [2.82, 3.78, 19.28], [4.9, 1.49, 20.12], [0.68, 5.83, 28.93], [7.09, 7.99, 29.23], [7.09, 7.99, 26.08], [0.68, 5.82, 26.03], [0.68, 5.82, 23.03], [7.09, 8.0, 22.94], [7.09, 8.12, 19.35], [0.62, 5.82, 20.08], [4.95, 5.83, 28.93], [2.82, 7.99, 29.23], [2.82, 7.99, 26.08], [4.95, 5.82, 26.03], [4.96, 5.82, 23.03], [2.82, 7.97, 22.94], [2.82, 7.86, 19.25], [5.02, 5.82, 20.09]], "relaxed_positions_A": [[0.0, 8.66, 6.61], [1.42, 1.44, 7.32], [1.42, 8.66, 8.98], [2.84, 1.45, 9.82], [0.0, 0.0, 11.46], [1.42, 1.44, 12.28], [1.43, 8.66, 13.9], [2.84, 1.45, 14.62], [0.02, 0.03, 16.42], [1.46, 1.44, 17.1], [0.0, 2.89, 6.61], [1.42, 4.33, 7.32], [1.42, 2.89, 8.98], [2.84, 4.33, 9.82], [0.0, 2.89, 11.46], [1.42, 4.33, 12.28], [1.43, 2.89, 13.9], [2.84, 4.35, 14.7], [0.02, 2.86, 16.42], [1.47, 4.28, 17.19], [0.0, 5.77, 6.61], [1.42, 7.22, 7.32], [1.42, 5.77, 8.98], [2.84, 7.22, 9.82], [0.0, 5.78, 11.46], [1.42, 7.22, 12.28], [1.35, 5.78, 13.99], [2.84, 7.2, 14.7], [-0.0, 5.78, 16.36], [1.47, 7.27, 17.18], [2.85, 8.66, 6.61], [4.27, 1.44, 7.32], [4.27, 8.66, 8.98], [5.69, 1.45, 9.82], [2.84, 0.0, 11.46], [4.27, 1.44, 12.28], [4.26, 8.66, 13.9], [5.7, 1.45, 14.72], [2.84, 0.01, 16.31], [4.23, 1.44, 17.1], [2.85, 2.89, 6.61], [4.27, 4.33, 7.32], [4.27, 2.89, 8.98], [5.69, 4.33, 9.82], [2.84, 2.89, 11.46], [4.27, 4.33, 12.28], [4.26, 2.89, 13.91], [5.69, 4.22, 14.75], [2.84, 2.88, 16.32], [4.22, 4.28, 17.19], [2.85, 5.77, 6.61], [4.27, 7.22, 7.32], [4.27, 5.77, 8.98], [5.69, 7.22, 9.82], [2.84, 5.78, 11.46], [4.27, 7.22, 12.28], [4.34, 5.78, 13.98], [5.7, 7.34, 14.74], [2.84, 5.78, 16.44], [4.22, 7.27, 17.18], [5.69, 8.66, 6.61], [7.11, 1.44, 7.32], [7.11, 8.66, 8.98], [8.53, 1.45, 9.82], [5.69, 0.0, 11.46], [7.11, 1.44, 12.28], [7.11, 8.69, 13.91], [8.52, 1.45, 14.72], [5.67, 0.03, 16.41], [7.11, 1.44, 17.29], [5.69, 2.89, 6.61], [7.11, 4.33, 7.32], [7.11, 2.89, 8.98], [8.53, 4.33, 9.82], [5.69, 2.89, 11.46], [7.11, 4.33, 12.28], [7.11, 2.87, 13.91], [-0.01, 4.21, 14.74], [5.67, 2.86, 16.41], [7.11, 4.29, 17.17], [5.69, 5.77, 6.61], [7.11, 7.22, 7.32], [7.11, 5.77, 8.98], [8.53, 7.22, 9.82], [5.69, 5.78, 11.46], [7.11, 7.22, 12.28], [7.12, 5.78, 14.12], [-0.01, 7.35, 14.74], [5.69, 5.78, 16.37], [7.11, 7.26, 17.18], [0.7, 1.49, 29.0], [7.1, 3.65, 29.29], [7.1, 3.65, 26.14], [0.7, 1.48, 26.1], [0.7, 1.48, 23.12], [7.1, 3.64, 22.98], [7.1, 3.54, 19.44], [0.73, 1.48, 20.2], [4.96, 1.49, 29.0], [2.83, 3.65, 29.29], [2.83, 3.65, 26.14], [4.96, 1.48, 26.1], [4.95, 1.48, 23.12], [2.83, 3.66, 22.99], [2.83, 3.76, 19.28], [4.93, 1.48, 20.2], [0.7, 5.82, 29.0], [7.1, 7.98, 29.29], [7.1, 7.98, 26.14], [0.7, 5.81, 26.1], [0.69, 5.81, 23.1], [7.1, 7.98, 22.98], [7.1, 8.09, 19.43], [0.65, 5.81, 20.15], [4.96, 5.82, 29.0], [2.83, 7.98, 29.29], [2.83, 7.98, 26.14], [4.96, 5.81, 26.1], [4.96, 5.82, 23.1], [2.83, 7.97, 22.99], [2.83, 7.86, 19.26], [5.02, 5.81, 20.15]], "largest_force_eV_per_A": 0.019}, "run_times": ["structure search with the learned potential PET-MAD and D3 (122 atoms): 116 s on 16 vCPUs (Intel Xeon).", "r²SCAN+rVV10 relaxation of a slab in our DFT code, 3 runs (32 to 122 atoms): 35 to 320 s each on 16 vCPUs (AMD EPYC).", "r²SCAN+rVV10 single point of a slab in our DFT code, 3 runs (32 to 122 atoms): 45 to 344 s each on 16 vCPUs (AMD EPYC, Intel Xeon)."]}